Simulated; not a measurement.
{"material": "amorphous SiO₂/largely crystalline HfO₂ with an oxide layer of 75% Sr and 25% B", "family": "dipole layers between amorphous silica and largely crystalline hafnia", "design": {"dopant": "B", "codopant": "Sr", "share": 75}, "added_cations_1e14_per_cm2": {"B": 1.81, "Sr": 5.44}, "method": "Learned potentials made this structure. NEP89 quenched the two films, and PET-MAD relaxed them, and then, with every mass set to 25 u, melted the middle of the stack at 5000 K, held it at 3200 K for 4.5 ps, cooled it to 1400 K in 9 ps and then to 100 K, and relaxed it. r²SCAN at 500 eV (PAW, Γ point, dipole correction) then relaxed it for up to 12 steps, towards 0.12 eV/Å. Atoms tagged 0 stayed where the potentials put them, and those tagged 2 moved as one body. The undoped stacks' and crystalline oxides' values were calculated beforehand in the DFT code, with the same PAW files. A threshold shift is the vacuum step of a blank, which is the same stack with a layer of HfO₂, less this stack's.", "check_against_measurements": "This method missed its check: for six elements, differences between mean shifts were 0.32 V off, where 0.25 was allowed and predicting no change gives 0.44. That supports a large change's direction, and not its size. The other quantities are unchecked. No measured shift was compared for B. Measured with Sr alone, in other stacks: the most negative of five caps of unknown dose (Kirsch et al., Applied Physics Letters, 2008), whose shifts were 0.25 to 0.6 V in size (Sivasubramani et al., VLSI Symposium 2007).", "limits": "There is no silicon channel, gate metal or fixed charge, and the layer was put at the interface by hand. The potentials have no explicit long-range electrostatics. PET-MAD's energies favour large dipoles more than r²SCAN's do, so it probably exaggerates differences between layers. The slab's free faces can set its gap. The melt's height is fixed by an assumed volume for each oxide, which the added thickness mostly repeats.", "note": "This is one small glass. Its step scatters from glass to glass by 0.6 to 1.2 V, depending on the layer, so only the mean of many is a prediction. A state's shares are as the DFT code divides it among the atoms, and another division would give other shares.", "zero_of_the_shifts": "The blank only adds HfO₂ to HfO₂, which should shift nothing, yet its vacuum step lies 0.26 ± 0.05 V from that of the stack with no layer, for an unknown cause. So the zero of these shifts is unsure by about that much, and those from the blank were mostly more negative than the measured ones.", "threshold_shift_of_all_cells_V": {"mean": -0.932, "standard_error": 0.089, "cells": 127, "mean_from_the_stack_with_no_layer": -0.661}, "r2SCAN": {"vacuum_step_hafnia_less_silica_eV": -1.836, "slab_gap_eV": 3.363, "highest_filled_state_shares": {"Si": 0.04, "O": 0.95, "Hf": 0.0, "B": 0.0, "Sr": 0.01}, "lowest_empty_state_shares": {"Si": 0.0, "O": 0.4, "Hf": 0.6, "B": 0.0, "Sr": 0.0}, "threshold_shift_V": 0.463, "largest_force_left_eV_per_angstrom": 0.607, "dopants": {"B": {"effective_coordination_number": 2.95, "oxygen_bond_angstrom": 1.371, "share_of_its_oxygens_on_Si": 0.33, "share_of_its_oxygens_on_Hf": 0.5}, "Sr": {"effective_coordination_number": 5.18, "oxygen_bond_angstrom": 2.518, "share_of_its_oxygens_on_Si": 0.46, "share_of_its_oxygens_on_Hf": 0.5}}, "Si_O_Si_bridges": 44, "oxygens_on_one_Si": 8, "O_O_bonds": 0}, "structure_from_the_learned_potentials": {"cell_angstrom": [10.5, 10.5, 29.0], "elements": "Si Si Si O Si O Si O O O O Si Si Si Si O O Si O Si Si O O Si O Si O O Si O O Si O Si O Si Si O Si Si Si O O O O O O O O Si O O O O Si O O O O O O O O O O O O O O O O O O Hf Hf O O O O O O O O O Hf O O O O O O O O Hf O O O Hf O Hf O O Hf O Hf Hf Hf O O O Hf O O Hf Hf O O Hf O O Hf Hf O O O Hf Hf O O Hf Hf O Hf O O O O Hf Hf O O Hf O O O O B Sr O O Sr Sr O Sr O O O Sr O B Sr", "tags": "10111100011101110101110110100110100001000111000001010100100100000101011121111211211122212221211122121122112222222211222211212111121121211212122111111111111111111", "positions_angstrom": [[3.519, 5.652, 11.163], [4.583, 10.281, 6.288], [5.244, 7.749, 11.273], [2.0, 9.789, 11.97], [0.495, 9.02, 11.904], [8.41, 3.825, 10.267], [7.96, 3.932, 8.673], [3.571, 0.845, 5.53], [2.392, 4.998, 7.792], [1.609, 3.036, 13.561], [5.897, 6.971, 9.933], [6.516, 7.63, 14.234], [2.43, 1.911, 6.046], [5.886, 1.012, 12.396], [4.572, 3.007, 10.636], [3.059, 0.574, 9.97], [4.439, 0.126, 7.89], [1.843, 3.435, 12.04], [9.932, 1.533, 7.546], [9.474, 3.491, 11.509], [8.72, 0.626, 11.507], [4.307, 6.684, 12.094], [4.771, 2.489, 9.068], [3.391, 10.138, 11.238], [4.718, 4.605, 10.726], [3.667, 1.329, 8.692], [3.133, 6.466, 9.851], [2.744, 3.464, 5.618], [8.448, 7.494, 6.844], [4.121, 1.557, 15.202], [4.426, 0.311, 12.313], [3.612, 7.319, 6.575], [2.296, 5.01, 11.956], [7.721, 10.218, 6.106], [0.664, 5.128, 5.926], [2.115, 6.365, 8.623], [6.062, 6.389, 8.313], [8.931, 2.087, 12.211], [2.249, 4.91, 6.167], [8.604, 1.15, 8.4], [9.87, 1.815, 5.942], [3.12, 2.702, 11.3], [0.257, 8.553, 10.366], [8.786, 6.731, 10.486], [9.361, 3.34, 5.605], [0.924, 1.578, 5.477], [7.606, 2.42, 8.215], [9.434, 7.773, 8.122], [8.337, 8.736, 5.804], [9.945, 7.318, 9.613], [4.711, 6.505, 7.453], [5.77, 2.398, 11.534], [7.852, 10.403, 7.719], [9.818, 10.175, 12.186], [9.651, 4.77, 6.348], [9.295, 4.494, 7.921], [0.648, 6.266, 9.237], [6.132, 10.405, 5.761], [3.072, 6.178, 5.518], [9.317, 4.538, 12.694], [4.128, 8.732, 5.988], [7.008, 7.414, 7.538], [8.808, 6.131, 6.014], [6.715, 4.896, 8.303], [2.352, 7.602, 7.584], [7.266, 6.228, 14.159], [8.712, 0.802, 5.363], [4.317, 8.919, 10.693], [2.51, 1.845, 7.674], [8.96, 0.806, 9.922], [6.222, 8.057, 12.567], [0.523, 3.236, 11.079], [8.66, 1.675, 23.564], [3.199, 7.119, 19.43], [8.457, 10.398, 19.535], [4.218, 7.579, 17.513], [4.543, 1.647, 19.964], [8.63, 3.425, 21.61], [9.699, 3.321, 17.907], [9.771, 5.15, 19.893], [0.976, 8.661, 23.637], [2.043, 8.715, 19.724], [7.253, 8.655, 19.813], [1.798, 3.808, 18.234], [4.785, 5.163, 22.094], [8.664, 8.667, 23.573], [8.627, 10.414, 21.618], [4.266, 5.227, 19.715], [5.904, 3.416, 21.797], [3.414, 1.667, 23.576], [8.633, 6.925, 21.608], [4.493, 3.216, 17.934], [0.66, 6.919, 21.808], [3.245, 3.259, 19.504], [7.015, 3.457, 17.913], [6.699, 6.871, 18.029], [3.416, 8.658, 23.564], [7.374, 6.916, 23.19], [2.013, 1.65, 19.627], [10.04, 5.171, 22.095], [6.33, 1.533, 16.181], [4.595, 10.429, 18.024], [7.369, 3.42, 23.19], [3.381, 6.896, 21.616], [8.312, 6.87, 19.498], [3.138, 10.437, 19.447], [10.04, 8.666, 22.107], [3.375, 10.42, 21.619], [3.376, 3.407, 21.61], [3.414, 5.154, 23.57], [10.041, 1.668, 22.102], [0.974, 1.669, 23.632], [0.971, 5.169, 23.628], [7.372, 10.418, 23.198], [5.877, 8.749, 18.33], [9.545, 6.928, 17.894], [0.652, 3.418, 21.811], [2.125, 10.414, 23.207], [6.225, 8.664, 23.622], [0.654, 10.416, 21.824], [8.415, 3.394, 19.49], [5.802, 4.981, 18.207], [6.219, 5.167, 23.619], [0.402, 5.112, 15.947], [8.661, 5.175, 23.561], [0.268, 5.179, 17.886], [5.876, 1.607, 18.154], [7.14, 10.264, 17.882], [9.778, 1.682, 19.973], [2.124, 6.91, 23.201], [0.504, 8.649, 18.12], [1.818, 10.364, 17.872], [4.784, 1.668, 22.1], [9.774, 8.669, 19.907], [6.222, 1.673, 23.623], [9.76, 0.013, 17.994], [4.58, 8.63, 19.926], [4.792, 8.662, 22.097], [0.549, 1.66, 18.135], [5.9, 10.417, 21.813], [0.819, 1.8, 16.164], [2.124, 3.414, 23.199], [5.906, 6.913, 21.799], [7.267, 1.623, 19.644], [6.21, 1.325, 13.935], [0.362, 8.788, 16.181], [4.695, 6.883, 16.345], [7.329, 5.622, 11.838], [0.464, 8.005, 13.095], [5.131, 7.614, 15.255], [2.841, 3.598, 15.745], [9.704, 7.077, 14.798], [7.194, 5.123, 19.781], [9.976, 3.318, 14.708], [1.632, 6.679, 18.309], [7.494, 8.727, 14.868], [7.166, 0.204, 11.796], [2.161, 10.374, 15.376], [4.747, 5.528, 16.468], [5.458, 1.479, 15.125], [8.428, 0.029, 15.825]]}, "structure_after_r2SCAN": {"cell_angstrom": [10.5, 10.5, 29.0], "elements": "Si Si Si O Si O Si O O O O Si Si Si Si O O Si O Si Si O O Si O Si O O Si O O Si O Si O Si Si O Si Si Si O O O O O O O O Si O O O O Si O O O O O O O O O O O O O O O O O O Hf Hf O O O O O O O O O Hf O O O O O O O O Hf O O O Hf O Hf O O Hf O Hf Hf Hf O O O Hf O O Hf Hf O O Hf O O Hf Hf O O O Hf Hf O O Hf Hf O Hf O O O O Hf Hf O O Hf O O O O B Sr O O Sr Sr O Sr O O O Sr O B Sr", "tags": "10111100011101110101110110100110100001000111000001010100100100000101011121111211211122212221211122121122112222222211222211212111121121211212122111111111111111111", "positions_angstrom": [[3.554, 5.67, 11.206], [4.583, 10.281, 6.288], [5.239, 7.8, 11.164], [1.992, 9.92, 11.965], [0.553, 9.037, 11.778], [8.371, 3.84, 10.263], [7.96, 3.932, 8.673], [3.571, 0.845, 5.53], [2.392, 4.998, 7.792], [1.535, 2.838, 13.353], [5.892, 6.979, 9.884], [6.677, 8.014, 13.952], [2.43, 1.911, 6.046], [5.942, 0.995, 12.255], [4.586, 3.054, 10.597], [3.017, 0.577, 9.936], [4.439, 0.126, 7.89], [1.822, 3.429, 11.909], [9.932, 1.533, 7.546], [9.467, 3.492, 11.467], [8.774, 0.614, 11.435], [4.369, 6.747, 12.079], [4.771, 2.489, 9.068], [3.384, 10.148, 11.181], [4.764, 4.642, 10.758], [3.667, 1.329, 8.692], [3.109, 6.423, 9.882], [2.744, 3.464, 5.618], [8.448, 7.494, 6.844], [4.346, 2.292, 14.687], [4.466, 0.3, 12.226], [3.612, 7.319, 6.575], [2.41, 4.976, 12.092], [7.721, 10.218, 6.106], [0.664, 5.128, 5.926], [2.115, 6.365, 8.623], [6.062, 6.389, 8.313], [9.011, 2.054, 12.167], [2.249, 4.91, 6.167], [8.604, 1.15, 8.4], [9.87, 1.815, 5.942], [3.093, 2.739, 11.137], [0.339, 8.668, 10.222], [8.849, 6.888, 10.541], [9.361, 3.34, 5.605], [0.924, 1.578, 5.477], [7.606, 2.42, 8.215], [9.434, 7.773, 8.122], [8.337, 8.736, 5.804], [9.992, 7.389, 9.599], [4.711, 6.505, 7.453], [5.76, 2.418, 11.499], [7.852, 10.403, 7.719], [9.802, 10.102, 12.158], [9.651, 4.77, 6.348], [9.295, 4.494, 7.921], [0.651, 6.287, 9.246], [6.132, 10.405, 5.761], [3.072, 6.178, 5.518], [9.267, 4.55, 12.623], [4.128, 8.732, 5.988], [7.008, 7.414, 7.538], [8.808, 6.131, 6.014], [6.715, 4.896, 8.303], [2.352, 7.602, 7.584], [7.349, 6.573, 14.061], [8.712, 0.802, 5.363], [4.23, 8.902, 10.594], [2.51, 1.845, 7.674], [9.082, 0.808, 9.879], [6.303, 8.242, 12.309], [0.504, 3.377, 10.935], [8.891, 2.398, 23.024], [3.398, 7.85, 18.924], [8.672, 11.118, 18.985], [4.378, 8.311, 17.064], [4.809, 2.355, 19.433], [8.861, 4.149, 21.07], [9.925, 4.044, 17.405], [9.996, 5.885, 19.378], [1.206, 9.384, 23.098], [2.273, 9.446, 19.219], [7.466, 9.383, 19.263], [2.031, 4.601, 17.865], [5.015, 5.886, 21.554], [8.894, 9.39, 23.034], [8.858, 11.137, 21.078], [4.523, 5.946, 19.214], [6.135, 4.14, 21.258], [3.645, 2.391, 23.036], [8.864, 7.648, 21.068], [4.729, 3.926, 17.405], [0.891, 7.642, 21.268], [3.52, 3.984, 18.993], [7.257, 4.195, 17.397], [6.901, 7.592, 17.476], [3.646, 9.381, 23.024], [7.605, 7.639, 22.65], [2.294, 2.353, 19.137], [10.271, 5.894, 21.555], [6.549, 2.404, 15.67], [4.838, 11.155, 17.471], [7.599, 4.144, 22.65], [3.612, 7.62, 21.076], [8.525, 7.599, 18.952], [3.393, 11.138, 18.909], [10.271, 9.389, 21.567], [3.605, 11.143, 21.079], [3.606, 4.13, 21.07], [3.644, 5.877, 23.03], [10.271, 2.392, 21.562], [1.204, 2.392, 23.092], [1.201, 5.892, 23.088], [7.602, 11.141, 22.658], [6.096, 9.469, 17.781], [9.741, 7.622, 17.342], [0.883, 4.142, 21.272], [2.356, 11.138, 22.668], [6.455, 9.387, 23.082], [0.884, 11.139, 21.284], [8.633, 4.124, 18.962], [6.021, 5.697, 17.679], [6.45, 5.89, 23.079], [0.671, 5.745, 15.524], [8.891, 5.898, 23.021], [0.527, 5.912, 17.448], [6.116, 2.336, 17.622], [7.367, 10.976, 17.314], [10.0, 2.408, 19.468], [2.354, 7.634, 22.661], [0.729, 9.41, 17.561], [2.041, 11.063, 17.359], [5.014, 2.391, 21.56], [9.998, 9.391, 19.342], [6.452, 2.397, 23.083], [9.975, 0.767, 17.459], [4.809, 9.355, 19.392], [5.022, 9.385, 21.557], [0.806, 2.356, 17.726], [6.13, 11.141, 21.274], [1.194, 2.648, 15.862], [2.355, 4.138, 22.659], [6.137, 7.636, 21.259], [7.506, 2.343, 19.104], [6.368, 1.242, 13.779], [0.443, 9.584, 15.637], [4.788, 7.567, 15.929], [7.365, 5.722, 11.799], [0.636, 7.906, 12.824], [5.267, 8.258, 14.85], [3.0, 4.338, 15.262], [9.783, 7.612, 14.597], [7.417, 5.861, 19.252], [9.958, 3.898, 14.772], [1.842, 7.454, 17.77], [7.718, 9.12, 14.458], [7.195, 0.221, 11.578], [2.221, 11.336, 14.616], [4.79, 6.219, 16.057], [5.658, 2.029, 14.725], [8.608, 0.548, 15.184]]}, "run_times": ["melt and quench of 2 cells with the learned potential PET-MAD, 64 runs (161 atoms): 2,542 to 6,473 s each on 4 vCPUs (AMD EPYC, Intel Xeon).", "r²SCAN relaxation, 127 runs (161 atoms): 115 to 875 s each on 16 vCPUs (AMD EPYC, Intel Xeon).", "HSE06 single point, 4 runs (161 atoms): 391 to 465 s each on 16 vCPUs (AMD EPYC)."]}